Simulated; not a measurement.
{"formula": "Ag2MnSiS4", "space_group": "I-42m", "property": "electric field gradients and quadrupole couplings", "method": {"name": "r²SCAN", "program": "dft", "known_error": "In our tests on 74 crystals, none a known magnet or with a U, 83 quadrupole couplings lay typically 10% from the measured ones, but small ones can be far off, and in four salts with nearly degenerate d orbitals Fe's Mössbauer splittings were mostly 1.6 to 3 times too large."}, "notes": ["The gradients are for atoms at rest. Vzz is the tensor's principal value of largest size. A coupling is the size of eQVzz/h, for the isotope's tabulated quadrupole moment Q (Stone, IAEA, INDC(NDS)-0833, 2021).", "The gradients are those of the magnetic state, whose order, uneven filling of the orbitals or slight distortion can give a site a gradient or an asymmetry that the structure's symmetry forbids. Where it makes a site's atoms differ, the largest is given. An NQR line leaves out the hyperfine field of that order, which would split it.", "The remaining notes are on the crystal's structure and ground state.", "r²SCAN can choose the wrong magnetic order, or give one to a crystal that really has none."], "caution": "The crystal's structure or ground state is in some doubt; see the notes after the results.", "values": {"sites": {"Ag": {"Vzz_1e21_V_per_m2": -5.85, "asymmetry": 0.0}, "Mn": {"Vzz_1e21_V_per_m2": 5.04, "asymmetry": 0.0, "Vzz_axis": "along c", "isotope": "55Mn", "quadrupole_coupling_size_MHz": 40.2, "highest_NQR_line_MHz": 12.1}, "Si": {"Vzz_1e21_V_per_m2": 0.21, "asymmetry": 0.06}, "S": {"Vzz_1e21_V_per_m2": 10.5, "asymmetry": 0.31, "isotope": "33S", "quadrupole_coupling_size_MHz": 17.6, "highest_NQR_line_MHz": 8.95}}}, "structure": {"cell": {"a": 5.419, "c": 11.663}, "sites": [["Ag", "4d", 0, 0.5, 0.25], ["Mn", "2a", 0, 0, 0], ["Si", "2b", 0, 0, 0.5], ["S", "8i", 0.2265, 0.2265, 0.3927]], "relaxed_in": "r²SCAN", "starting_structure": "a calculated one from the Alexandria database"}, "ground_state": {"method": "r²SCAN", "program": "dft", "energy_above_hull_meV_per_atom": 10, "magnetic_order": "antiferromagnetic"}, "notes_on_the_results": {"notes": ["By Löwdin's projections, Mn's d orbitals hold 5.34 electrons, and dxy + dx²−y² − (dxz + dyz)/2 − dz² is +0.08, with z along the axis of Vzz. These counts move charge from anions to cations, so they compare only between sites with like neighbours, and to about 0.03 electron. A positive imbalance makes Vzz more positive, but uneven p orbitals, which aren't counted, often outweigh it.", "The remaining notes are on the crystal's structure and ground state.", "Without a U, the gap in r²SCAN of a compound with moments on an open d shell can be several times too narrow."]}, "run_times": {"this_property": ["r²SCAN single point with electric field gradients (16 atoms, 128 k-points, spin-polarised): 25 s on 16 vCPUs (AMD EPYC).", "r²SCAN single point (16 atoms, 128 k-points, spin-polarised): 34 s on 16 vCPUs (AMD EPYC).", "Together these used 16 vCPU-minutes."]}}